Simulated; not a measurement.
{"formula": "K2CaP4O12", "space_group": "I-4", "property": "band gap", "method": {"name": "HSE06, without phonons or spin–orbit coupling, but for the values that name the coupling", "program": "dft"}, "notes": ["Coordinates of k are in the reciprocal axes of the conventional cell."], "values": {"band_gap_eV": 7.72, "gap_type": "indirect", "valence_top_at": "zone-boundary point k = (0.5, 0.5, 0.5)", "conduction_bottom_at": "Γ", "least_direct_gap_eV": 7.83, "least_direct_gap_at": "Γ", "band_gap_with_spin_orbit_eV": 7.71}, "structure": {"cell": {"a": 7.352, "c": 9.881}, "sites": [["K", "4e", 0, 0, 0.1726], ["Ca", "2c", 0, 0.5, 0.25], ["P", "8g", 0.1627, 0.2168, 0.5347], ["O", "8g", 0.0513, 0.8056, 0.5701], ["O", "8g", 0.1112, 0.6943, 0.0398], ["O", "8g", 0.1793, 0.7423, 0.3349]], "relaxed_in": "r²SCAN", "starting_structure": "a guess, made by putting other elements into another crystal's structure, and relaxing or resizing it with learned potentials"}, "ground_state": {"method": "r²SCAN", "program": "dft", "energy_above_hull_meV_per_atom": 0, "band_gap_eV": 6.61, "magnetic_order": "none"}, "notes_on_the_results": {"notes": ["The gap with spin–orbit coupling is HSE06's, less the 0.01 eV that the coupling takes from the gap in r²SCAN on this structure."], "on_the_method": {"known_error": "In our tests on 19 crystals other than halides to which it gave over 6 eV, HSE06 missed the measured gap, mostly an edge of absorption, by 0.65 eV on average, and was usually too narrow."}}, "run_times": {"this_property": ["HSE06 single point with band energies (19 atoms, 3×3×3 k-mesh, bands at 4 k-points): 16 s on 16 vCPUs (AMD EPYC).", "r²SCAN+SOC single point with band energies (19 atoms, 45 k-points, with a search for the band edges over many further k-points): 44 s on 16 vCPUs (AMD EPYC).", "Together these used 16 vCPU-minutes.", "Of these, the runs added for a study of the band edges with spin–orbit coupling (methods run: r²SCAN+SOC) used 12 vCPU-minutes.", "A calculation may also rest on runs that weren't added for it."]}}